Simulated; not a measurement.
{"formula": "Y(SeO3)F", "space_group": "P2_1/c", "property": "orbital make-up of the electronic states", "method": {"name": "r²SCAN, with Löwdin's projections of the states", "program": "our DFT code", "known_error": "In our tests on 61 crystals, our DFT code and VASP agreed within 0.05 eV on a centre and 1 point on a share nine times in ten, but another choice of orbitals often changes a share by 10 to 60% of itself, and typically moves a centre by 0.1 eV, or by 0.3 for an early metal's d and 0.7 for a metal's p."}, "notes": ["Our DFT code projects the states on free atoms' orbitals, made orthogonal by Löwdin's method, and our own script averages over energy, so counts and shares are approximate.", "A shell's centre is the mean energy of the middle 80% of its filled states, over all its element's atoms, and its marks are the means around their 10% and 90% points. Its count includes its share of the bonds, so a formally empty shell has one too.", "What a shell has below the lowest energy that is counted, as in the 2s bands of N, O and F, is left out, so its count can be short.", "Energies are from the valence-band top, and states are counted down to −12 eV. A shell may have gaps between its marks, so its centre is a mean and needn't be a level. Weight in a distant band can pull a mark far out, and the centre too.", "The shares of the highest filled and the lowest empty state are means over any states that are degenerate with them. Those within 0.3 eV can differ, since a flatter band nearby can outweigh that state.", "The rest of the states lies in shells that aren't named, such as most elements' outer s, or in no orbital, as between the atoms. Most metals' empty p shells aren't projected on, so their neighbours' counts and shares take in part of that weight.", "The d shell of Y is wide enough to take in part of the neighbours' states, so its weight in the filled states can be too high.", "These states are calculated without spin–orbit coupling, which would split Se 4p.", "The remaining notes are on the crystal's structure and ground state.", "The gap in r²SCAN is typically 20 to 30% too narrow, by our tests."], "values": {"filled_shells": {"Y 4d": {"electrons_per_atom": 1.1, "centre_eV": -3.51, "lower_mark_eV": -6.1, "upper_mark_eV": -1.2}, "Se 4p": {"electrons_per_atom": 2.1, "centre_eV": -4.67, "lower_mark_eV": -5.9, "upper_mark_eV": -1.0}, "O 2p": {"electrons_per_atom": 4.9, "centre_eV": -2.55, "lower_mark_eV": -5.8, "upper_mark_eV": -0.7}, "F 2p": {"electrons_per_atom": 5.6, "centre_eV": -3.38, "lower_mark_eV": -4.5, "upper_mark_eV": -2.1}}, "shares_within_0.3_eV_of_the_valence_band_top_percent": {"O 2p": 67, "Se 4p": 13, "Y 4d": 2, "F 2p": 2, "the rest": 15}, "shares_within_0.3_eV_of_the_conduction_band_bottom_percent": {"Se 4p": 50, "O 2p": 17, "Y 4d": 17, "F 2p": 1, "the rest": 16}, "shares_of_the_highest_filled_state_percent": {"O 2p": 65, "Se 4p": 13, "Y 4d": 3, "F 2p": 2, "the rest": 16}, "shares_of_the_lowest_empty_state_percent": {"Se 4p": 50, "Y 4d": 18, "O 2p": 15, "F 2p": 1, "the rest": 17}}, "structure": {"cell": {"a": 6.589, "b": 6.911, "c": 7.193, "beta": 98.97}, "sites": [["Y", "4e", 0.1407, 0.1399, 0.324], ["Se", "4e", 0.3522, 0.6181, 0.2893], ["O", "4e", 0.1761, 0.032, 0.6495], ["O", "4e", 0.1781, 0.6957, 0.7804], ["O", "4e", 0.488, 0.1848, 0.3602], ["F", "4e", 0.166, 0.1167, 0.0241]], "relaxed_in": "r²SCAN", "starting_structure": "a calculated one from the Materials Project"}, "ground_state": {"method": "r²SCAN", "program": "our DFT code", "energy_above_hull_meV_per_atom": 3, "magnetic_order": "none"}, "run_times": {"this_property": ["Our DFT code, r²SCAN single point with density of states (24 atoms, 4×4×4 k-mesh, 576-point k-mesh for the density of states): 43 s on 16 vCPUs (AMD EPYC)."]}}